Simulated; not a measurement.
{"material": "ZrB₂ on 4H-SiC(0001)", "family": "contacts to silicon carbide", "design": {"semiconductor": "4H-SiC", "face": "(0001)", "contact": "ZrB2"}, "name": "ZrB₂ on 4H-SiC(0001)", "semiconductor": "4H-SiC", "semiconductor_face": "(0001)", "contact": "ZrB2", "contact_structure": "AlB₂ type", "contact_space_group": "P6/mmm", "spin": "none, so any magnetic order is left out", "terminating_element": null, "segregated_element": null, "method": "Periodic cells of alternating semiconductor and contact, each with two interfaces and its own orientation of the contact, which takes the strain. The learned potential PET-MAD chose each cell's endings and arrangement. Our DFT code then relaxed all but the semiconductor's middle in r²SCAN (PAW, 480 eV). A barrier joins r²SCAN's Fermi level to the bulk's HSE06 band edges through the electrostatic potential in that middle, with spin–orbit coupling in the valence edge. It is the named face's, and the interface energy is the mean of that face's and the opposite one's. The interface energy is against the bulk semiconductor and the strained contact, whose strain energy is the learned potential's, at the chemical potentials given, and against the pure element for any added atoms. A relaxation has settled once its forces are under 0.12 eV/Å and the next step promises under 0.03 eV, or once they are under 0.35 eV/Å and two steps have gained under 0.03 eV.", "check_against_measurements": {"summary": "This method failed its comparison with measurements on such contacts. Against 8 published barriers of cleanly laid or reacted contacts on bare 6H-SiC, it was 0.39 eV off (root mean square), and 0.18 eV too high on average. Seven more, on oxygen-covered 3C-SiC, were 0.71 eV too low. Over all 15, the difference between two contacts was 0.51 eV off, which is worse than the 0.41 eV of predicting none, and had the right sign in only 12 of 23 pairs that differ by 0.2 eV or more. Most compounds, and interface energies, are unchecked. The calculated gaps are 0.11 to 0.14 eV under the measured ones in Hara's thesis (Kyoto University). So these values are this method's, and aren't known to be a real contact's.", "properties": {}}, "notes": ["with one cell, the barrier is that of the arrangement found, and another search could give a different one", "on this polar face the barrier is rough, as the potential's slope in the semiconductor's middle is followed in a straight line to the face", "every interface is clean and at 0 K; the search lets the outer 3 to 4 Å of each crystal mix, which for a reactive metal can take up most or all of the contact, as that may be only 11 Å thick", "the search is short and can miss the lowest arrangement, and the barriers have no image lowering or band bending", "the k-mesh is shifted to leave out the zone's centre, so states at a band's very edge aren't sampled; a negative barrier means that the Fermi level lies in the band, and its size is rough", "VASP supplied the band edges' small steps from the k-mesh to the true extrema, and the spin–orbit shift", "the search could add or remove outer atoms, so the element that meets the contact needn't be the one that usually ends this face"], "electron_barrier_eV": 1.09, "hole_barrier_eV": 2.05, "hse06_band_gap_eV": 3.14, "interface_energy_J_per_m2": 1.46, "values_are": "means over the cells", "cells_without_a_result": 0, "barrier_standard_error_eV": 0.27, "barrier_standard_error_is": "from the 0.27 eV by which such a contact's cells usually scatter", "chemical_potentials_against_the_elements_eV": {"Si": -0.36, "C": -0.36, "Zr": -1.6, "B": -0.8}, "cells": [{"contact_face": "(0001)", "contact_strains_percent": [-2.9, -2.9], "area_angstrom2": 24.6, "formula": "C27B24Si27Zr15", "electron_barrier_eV": 1.09, "hole_barrier_eV": 2.05, "interface_energy_J_per_m2": 1.46, "rough_electron_barrier_at_the_opposite_face_eV": 0.32, "k_mesh": [6, 6, 1], "largest_force_eV_per_angstrom": 0.103, "relaxation_settled": true, "thickest_mixed_layer_angstrom": 0.0, "contact_atoms": 39, "contact_atoms_over_3.6_angstrom_from_the_semiconductors": 30, "structure_from_the_learned_potential": {"lattice_angstrom": [[0.0, 5.327, 0.0], [-4.614, -2.664, 0.0], [1.544, -0.88, 39.13]], "species": ["B", "B", "B", "B", "B", "B", "Zr", "Zr", "Zr", "C", "C", "C", "Si", "Si", "Si", "C", "C", "C", "Si", "Si", "Si", "C", "C", "C", "Si", "Si", "Si", "C", "C", "C", "Si", "Si", "Si", "C", "C", "C", "Si", "Si", "Si", "C", "C", "C", "Si", "Si", "Si", "C", "C", "C", "Si", "Si", "Si", "C", "C", "C", "Si", "Si", "Si", "C", "C", "C", "Si", "Si", "Si", "Zr", "Zr", "Zr", "B", "B", "B", "B", "B", "B", "Zr", "Zr", "Zr", "B", "B", "B", "B", "B", "B", "Zr", "Zr", "Zr", "B", "B", "B", "B", "B", "B", "Zr", "Zr", "Zr"], "cartesian_positions_angstrom": [[-4.614, -0.891, -13.964], [-3.076, 1.773, -13.964], [-1.538, 4.436, -13.964], [-1.538, 2.66, -13.954], [-3.076, -0.003, -13.954], [-4.614, 2.66, -13.954], [-3.075, 3.549, -12.209], [-1.537, 0.886, -12.209], [-4.613, 0.886, -12.209], [-3.077, -0.002, -10.407], [-4.615, 2.662, -10.407], [-1.539, 2.662, -10.407], [-1.538, 4.437, -9.747], [-4.614, -0.89, -9.747], [-3.076, 1.774, -9.747], [-4.614, -0.89, -7.874], [-1.538, 4.437, -7.874], [-3.076, 1.774, -7.874], [-3.076, 3.549, -7.235], [-4.614, 0.886, -7.235], [-1.538, 0.886, -7.235], [-1.537, 0.887, -5.353], [-3.076, -1.777, -5.353], [-4.614, 0.887, -5.353], [-4.613, -0.889, -4.72], [-1.538, 4.439, -4.72], [-3.076, 1.774, -4.72], [-4.614, -0.888, -2.836], [-1.538, 4.44, -2.836], [-3.076, 1.776, -2.836], [-3.076, 0.0, -2.205], [0.0, 0.0, -2.205], [-1.538, 2.664, -2.205], [-3.076, 0.0, -0.312], [0.0, 0.0, -0.312], [-1.538, 2.664, -0.312], [-4.614, -0.888, 0.312], [-1.538, 4.44, 0.312], [-3.076, 1.776, 0.312], [-4.614, -0.888, 2.199], [-1.538, 4.44, 2.199], [-3.076, 1.776, 2.199], [-1.538, 0.888, 2.83], [-3.076, -1.776, 2.83], [-4.614, 0.888, 2.83], [-1.537, 0.889, 4.733], [-3.076, -1.775, 4.733], [-4.613, 0.89, 4.733], [-4.613, -0.886, 5.345], [-1.538, 4.44, 5.345], [-3.075, 1.777, 5.346], [-1.537, 4.442, 7.249], [-4.613, -0.887, 7.249], [-3.074, 1.777, 7.25], [-4.612, 2.665, 7.863], [-3.075, 0.002, 7.863], [-1.537, 2.666, 7.863], [-4.615, 2.664, 9.783], [-3.077, 0.0, 9.783], [-1.539, 2.664, 9.783], [-4.614, -0.888, 10.375], [-3.076, 1.776, 10.375], [-1.538, 4.44, 10.375], [-4.612, 2.665, 12.52], [-1.536, 2.665, 12.52], [-3.074, 0.002, 12.52], [-1.534, 0.889, 14.306], [-3.072, 3.553, 14.306], [-4.61, 0.889, 14.306], [-3.073, 1.776, 14.308], [-4.611, -0.887, 14.308], [-1.535, 4.44, 14.308], [-3.072, 0.002, 16.109], [-4.609, 2.666, 16.109], [-1.534, 2.666, 16.109], [-3.071, 3.554, 17.922], [-4.609, 0.89, 17.922], [-1.533, 0.89, 17.922], [-1.533, 4.441, 17.92], [-3.071, 1.777, 17.92], [-4.609, -0.886, 17.92], [-3.07, 0.003, 19.735], [-4.608, 2.667, 19.735], [-1.533, 2.667, 19.735], [-3.07, 3.555, 21.549], [-4.608, 0.892, 21.549], [-1.532, 0.892, 21.549], [-1.533, 4.442, 21.55], [-3.07, 1.779, 21.55], [-4.608, -0.885, 21.55], [-3.07, 0.005, 23.369], [-4.608, 2.668, 23.369], [-1.532, 2.668, 23.369]]}, "structure_relaxed_in_r2scan": {"lattice_angstrom": [[0.0, 5.327, 0.0], [-4.614, -2.664, 0.0], [1.541, -0.884, 39.157]], "species": ["B", "B", "B", "B", "B", "B", "Zr", "Zr", "Zr", "C", "C", "C", "Si", "Si", "Si", "C", "C", "C", "Si", "Si", "Si", "C", "C", "C", "Si", "Si", "Si", "C", "C", "C", "Si", "Si", "Si", "C", "C", "C", "Si", "Si", "Si", "C", "C", "C", "Si", "Si", "Si", "C", "C", "C", "Si", "Si", "Si", "C", "C", "C", "Si", "Si", "Si", "C", "C", "C", "Si", "Si", "Si", "Zr", "Zr", "Zr", "B", "B", "B", "B", "B", "B", "Zr", "Zr", "Zr", "B", "B", "B", "B", "B", "B", "Zr", "Zr", "Zr", "B", "B", "B", "B", "B", "B", "Zr", "Zr", "Zr"], "cartesian_positions_angstrom": [[-4.616, -0.889, -13.969], [-3.078, 1.775, -13.969], [-1.54, 4.438, -13.969], [-1.539, 2.662, -13.968], [-3.077, -0.002, -13.968], [-4.615, 2.662, -13.968], [-3.078, 3.55, -12.211], [-1.54, 0.887, -12.211], [-4.615, 0.887, -12.211], [-3.076, -0.002, -10.408], [-4.614, 2.662, -10.408], [-1.538, 2.662, -10.408], [-1.538, 4.438, -9.761], [-4.614, -0.89, -9.761], [-3.076, 1.774, -9.761], [-4.613, -0.889, -7.875], [-1.537, 4.438, -7.875], [-3.075, 1.774, -7.875], [-3.075, 3.55, -7.24], [-4.613, 0.886, -7.24], [-1.537, 0.886, -7.24], [-1.538, 0.887, -5.35], [-3.076, -1.777, -5.35], [-4.614, 0.887, -5.35], [-4.614, -0.889, -4.721], [-1.538, 4.439, -4.721], [-3.076, 1.775, -4.721], [-4.614, -0.888, -2.836], [-1.538, 4.44, -2.836], [-3.076, 1.776, -2.836], [-3.076, 0.0, -2.205], [0.0, 0.0, -2.205], [-1.538, 2.664, -2.205], [-3.076, 0.0, -0.312], [0.0, 0.0, -0.312], [-1.538, 2.664, -0.312], [-4.614, -0.888, 0.312], [-1.538, 4.44, 0.312], [-3.076, 1.776, 0.312], [-4.614, -0.888, 2.199], [-1.538, 4.44, 2.199], [-3.076, 1.776, 2.199], [-1.538, 0.888, 2.83], [-3.076, -1.776, 2.83], [-4.614, 0.888, 2.83], [-1.537, 0.889, 4.72], [-3.075, -1.775, 4.72], [-4.613, 0.889, 4.72], [-4.613, -0.887, 5.343], [-1.537, 4.44, 5.343], [-3.075, 1.776, 5.342], [-1.537, 4.44, 7.229], [-4.612, -0.887, 7.229], [-3.075, 1.777, 7.228], [-4.612, 2.665, 7.857], [-3.074, 0.001, 7.857], [-1.537, 2.664, 7.857], [-4.612, 2.664, 9.744], [-3.074, 0.0, 9.744], [-1.536, 2.664, 9.744], [-4.612, -0.888, 10.381], [-3.074, 1.776, 10.381], [-1.536, 4.44, 10.381], [-4.611, 2.664, 12.605], [-1.535, 2.664, 12.605], [-3.073, 0.0, 12.605], [-1.535, 0.889, 14.356], [-3.073, 3.552, 14.356], [-4.611, 0.889, 14.356], [-3.073, 1.776, 14.366], [-4.611, -0.887, 14.366], [-1.536, 4.44, 14.366], [-3.074, 0.001, 16.171], [-4.612, 2.665, 16.171], [-1.536, 2.665, 16.171], [-3.074, 3.553, 17.973], [-4.612, 0.889, 17.973], [-1.536, 0.889, 17.973], [-1.536, 4.441, 17.976], [-3.074, 1.777, 17.976], [-4.612, -0.886, 17.976], [-3.075, 0.002, 19.782], [-4.613, 2.666, 19.782], [-1.537, 2.666, 19.782], [-3.074, 3.553, 21.582], [-4.612, 0.89, 21.582], [-1.536, 0.89, 21.582], [-1.536, 4.441, 21.585], [-3.074, 1.778, 21.585], [-4.612, -0.886, 21.585], [-3.074, 0.002, 23.387], [-4.612, 2.666, 23.387], [-1.537, 2.666, 23.387]]}}], "notes_on_the_results": {"notes": ["the chemical potentials given are in the middle of the range that the two crystals allow; the search could add or remove atoms at those, as if from a reservoir, and the interface energy includes what that gained; had the two crystals been their only source, with pure elements left over, the same cells would give about 3.0 J/m², or less if those elements reacted in turn"]}, "run_times": ["structure search with the learned potential PET-MAD, 3 runs (93 to 244 atoms): 627 to 701 s each on 16 vCPUs (AMD EPYC, Intel Xeon).", "r²SCAN relaxation in our DFT code (93 atoms): 78 s on 16 vCPUs (AMD EPYC).", "r²SCAN single point in our DFT code (93 atoms): 98 s on 16 vCPUs (AMD EPYC)."]}